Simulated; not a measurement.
{"formula": "Nb6FeCu", "space_group": "I4/mmm", "property": "altermagnetism and spin splitting", "method": {"name": "r²SCAN", "program": "dft", "known_error": "Its classing of a given order agreed with a second analysis for all 137 antiferromagnets in our tests, so it is as sure as the calculated order and structure."}, "notes": ["The remaining notes are on the crystal's structure and ground state.", "r²SCAN puts the magnetic metals Cr, Fe and Co too low in energy beside many of their compounds, so one that has been made can seem unstable, most of all where that element is among its competing phases.", "r²SCAN can give a metal moments that are too large, or that the real one lacks, and can choose the wrong order."], "structure": {"cell": {"a": 4.642, "c": 12.273}, "sites": [["Nb", "4e", 0, 0, 0.248], ["Nb", "8g", 0, 0.5, 0.1202], ["Fe", "2a", 0, 0, 0], ["Cu", "2b", 0, 0, 0.5]], "relaxed_in": "r²SCAN", "starting_structure": "a calculated one from the Alexandria database"}, "values": {"is_altermagnet": false, "largest_spin_moment_within_a_sphere_μB": 2.39}, "ground_state": {"method": "r²SCAN", "program": "dft", "energy_above_hull_meV_per_atom": 96, "magnetic_order": "antiferromagnetic"}, "notes_on_the_results": {"notes": ["In the calculated order, spins are parallel out to 6.56 Å, and opposed in all of the Fe–Fe pairs at 6.96 Å and in none at 9.28 Å. The real crystal's pattern can be another.", "It isn't an altermagnet, since a translation takes one spin's atoms to the other's, which makes the two spins' bands the same at every k-point. None of the orders that were searched is one."]}}